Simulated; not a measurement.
{"formula": "LiLaCd2O4", "space_group": "Cmcm", "property": "spin–orbit splittings at the band edges", "method": {"name": "r²SCAN with spin–orbit coupling", "program": "dft", "known_error": "In our tests on 11 semiconductors with no atom heavier than tellurium, r²SCAN's split-off energies were typically 5% under the measured ones (in Carrier and Wei, arXiv:cond-mat/0403409), while its gaps are usually too narrow, and its spin splittings have had only one test against measurement (Sakano et al., arXiv:1205.3005)."}, "notes": ["The bands, and so the gap, were made self-consistent with spin–orbit coupling, with no atom moved.", "The crystal has an inversion, which with time reversal keeps every level twofold, so no band's spins are split.", "Coordinates of k are in the reciprocal axes of the conventional cell.", "The remaining notes are on the crystal's structure and ground state.", "The gap of an oxide of Zn, Cd, In or tetravalent Sn in r²SCAN is often half the real one."], "structure": {"cell": {"a": 3.394, "b": 10.981, "c": 11.115}, "sites": [["Li", "4c", 0, 0.1551, 0.25], ["La", "4c", 0, 0.888, 0.25], ["Cd", "8f", 0, 0.3693, 0.5511], ["O", "4a", 0, 0, 0], ["O", "4c", 0, 0.5542, 0.25], ["O", "8f", 0, 0.2748, 0.1277]], "relaxed_in": "r²SCAN", "starting_structure": "a calculated one from the Alexandria database"}, "values": {"r²SCAN_gap_without_the_coupling_eV": 2.23, "r²SCAN_gap_with_the_coupling_eV": 2.23, "valence_top_at": "near k = (0, 0.83, 0)", "conduction_bottom_at": "Γ", "valence_spin_splitting_meV": 0, "valence_spin_splitting_coefficient_α_eV_Å": 0, "conduction_spin_splitting_meV": 0, "conduction_spin_splitting_coefficient_α_eV_Å": 0}, "ground_state": {"method": "r²SCAN", "program": "dft", "energy_above_hull_meV_per_atom": 40, "magnetic_order": "none"}, "notes_on_the_results": {"notes": ["Without the coupling, the valence edge at the zone-boundary point k = (0, 1, 0) has three levels within 62 meV. With it, the second pair of levels there lies 33 meV lower than the first, and the third 64 meV lower. The closest fit to one threefold level has a split-off energy of 15 meV. That doesn't count as a value, since unrelated levels can fit so small an energy by chance.", "Without the coupling, the conduction edge isn't a threefold level that lies clear of the other bands, so it gets no split-off energy."]}, "run_times": {"this_property": ["r²SCAN+SOC single point with band energies (16 atoms, 48 k-points, with a search for the band edges over many further k-points): 22 s on 16 vCPUs (Intel Xeon)."]}}